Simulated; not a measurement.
{"formula": "ZnTa2O6", "space_group": "Imm2", "property": "band gap", "method": {"name": "HSE06, without phonons or spin–orbit coupling, but for the values that name the coupling", "program": "dft"}, "notes": ["HSE06's band edges were sought on its k-mesh, at points where the ground state's bands lie at or near their edges, and where its own levels pointed to a narrower gap. So a place that symmetry doesn't fix is usually taken from those bands, and is only rough.", "The change that spin–orbit coupling makes to the gap is from HSE06 made self-consistent with it.", "Coordinates of k are in the reciprocal axes of the conventional cell."], "values": {"band_gap_eV": 4.47, "gap_type": "indirect", "valence_top_at": "near k = (0, 0.29, 0)", "conduction_bottom_at": "Γ", "least_direct_gap_eV": 4.53, "least_direct_gap_at": "Γ", "band_gap_with_spin_orbit_eV": 4.41, "least_direct_gap_with_spin_orbit_eV": 4.48}, "measured": ["Measured on ZnTa2O6 (Pbcn): band gap 4.36 eV."], "structure": {"cell": {"a": 5.625, "b": 7.483, "c": 5.152}, "sites": [["Zn", "2a", 0, 0, 0], ["Ta", "4d", 0, 0.2562, 0.468], ["O", "2a", 0, 0, 0.6196], ["O", "2b", 0, 0.5, 0.352], ["O", "8e", 0.2277, 0.1842, 0.1815]], "relaxed_in": "r²SCAN", "starting_structure": "a calculated one from the Alexandria database"}, "ground_state": {"method": "r²SCAN", "program": "dft", "energy_above_hull_meV_per_atom": 47, "band_gap_eV": 3.4, "band_gap_with_spin_orbit_eV": 3.34, "magnetic_order": "none"}, "notes_on_the_results": {"notes": ["At their nearest, the two edges' k-points lie 0.24 Å⁻¹ apart.", "The remaining notes are on the crystal's structure and ground state.", "The crystal lies 47 meV per atom above another structure of this formula, a measured one (COD 2002311) in space group Pbcn."], "on_the_method": {"known_error": "In our tests on 35 oxides of early transition metals to which it gave over 4 eV, HSE06's gap was always wider than the measured one, mostly an edge of absorption, by 1.0 eV on average."}}, "run_times": {"this_property": ["HSE06 single point with band energies, 2 runs (9 atoms): 11 s (48 k-points, bands at 5 k-points) and 13 s (45 k-points, bands at 1 k-point) on 16 vCPUs (AMD EPYC).", "HSE06+SOC single point with band energies (9 atoms, 45 k-points, bands at 1 k-point): 68 s on 16 vCPUs (AMD EPYC).", "Together these used 25 vCPU-minutes."]}}